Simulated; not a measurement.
{"formula": "Ag2H2F5", "space_group": "C2/m", "property": "band gap", "method": {"name": "HSE06, without phonons or spin–orbit coupling", "program": "dft", "known_error": "We have no test on such magnets, and in our tests on 44 magnetic insulators of 3d metals HSE06 missed the measured gap by 0.7 eV on average."}, "notes": ["Whether the gap is direct is judged in the zone of the magnetic cell, which is twice as large as the crystal's primitive cell and folds its bands.", "The remaining notes are on the crystal's structure and ground state.", "r²SCAN can choose the wrong magnetic order, or give one to a crystal that really has none."], "values": {"band_gap_eV": 0.57, "gap_type": "indirect", "least_direct_gap_eV": 0.74, "sizes_of_the_largest_moments_within_atomic_spheres_μB": {"Ag": 0.32, "F": 0.14}}, "structure": {"cell": {"a": 14.248, "b": 4.79, "c": 3.538, "beta": 97.8}, "sites": [["Ag", "4i", 0.1074, 0, 0.6282], ["H", "4i", 0.296, 0, 0.2806], ["F", "2a", 0, 0, 0], ["F", "4i", 0.2065, 0, 0.2131], ["F", "4i", 0.3696, 0, 0.336]], "relaxed_in": "r²SCAN", "starting_structure": "a calculated one from the Alexandria database"}, "ground_state": {"method": "r²SCAN", "program": "dft", "energy_above_hull_meV_per_atom": 46, "band_gap_eV": 0.07, "magnetic_order": "antiferromagnetic"}, "notes_on_the_results": {"notes": ["The remaining notes are on the crystal's structure and ground state.", "The crystal's relaxation began in space group Immm with 9 atoms in the primitive cell, and didn't keep that symmetry."]}, "run_times": {"this_property": ["HSE06 single point with band energies, 3 runs (18 atoms, 36 k-points, spin-polarised): from 19 s to 54 s (both of those: bands at 3 k-points) on 16 vCPUs, summing to 1.9 min.", "PBEsol+U single point, 2 runs (18 atoms, 10 k-points, spin-polarised): 4 to 10 s each on 4 vCPUs (Intel Xeon).", "PBEsol+U search for the lowest filling of the orbitals (18 atoms, 10 k-points, spin-polarised, light settings): 10 s on 4 vCPUs (Intel Xeon).", "Together these used 32 vCPU-minutes."]}}